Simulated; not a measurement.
{"fragment": "CH3C(CH3)N", "formula": "C3H6N", "face": "Ni₂Al₃(10-11)", "about": "Part of a network of reactions for the thermal atomic layer deposition of Ni2Al3 on itself. The slab was cut from the crystal at rev-vdW-DF2's lattice (a = 4.023, c = 4.895 Å), and is 8.5 Å thick, with its lowest 56% of atoms held and Al outermost. In rev-vdW-DF2 it had the lowest surface energy of 27 endings of 9 low-index faces that aren't polar, each in its smallest cell, at chemical potentials midway between those of the film's equilibria with its two neighbouring solids. In rev-vdW-DF2's tests of this slab with Cl, CO and an adatom, a finer k-mesh than the energies' moved an energy of adsorption by up to 0.01 eV (0.9%), a wider cell (where the site was the same) by 0.01 eV (0.9%), and more held layers by 0.04 eV (2.9%), where the percentages are of those energies' mean size.", "method": "Plane-wave PAW DFT. rev-vdW-DF2 made the structures and vibrations, from starts that learned potentials proposed, and r²SCAN+rVV10, optB88-vdW and RPBE are single points on those structures. optB88-vdW is close kin to rev-vdW-DF2, so their agreement shows little, and RPBE has no dispersion, so it binds large fragments too weakly. A star marks what is adsorbed. Each fragment is alone in its cell on a clean face, where a film that grows is crowded and rough. Energies are electronic, with no zero-point energy unless they say so. The slab is Al60Ni30, with its lowest 50 atoms held, in a cell of 1.21 nm² by 25 Å, with a dipole correction. Its k-mesh is 2×2 shifted for structures and 3×3 for energies, which are extrapolated from a Gaussian smearing of 0.2 eV. Each energy had a search for lower electronic states. rev-vdW-DF2's also tested for a magnet, and the other methods have spin only where it found one. Free molecules and solids were relaxed in rev-vdW-DF2 too, in cells and meshes of their own, and each method has one cutoff for them and the slab. Atoms count as bonded within 1.22 times the sum of their covalent radii plus 0.1 Å, and hollows of different stacking aren't told apart. Wavenumbers are with the slab held still, so by the reduced mass the stretch of a bond to one of its atoms is too low, by up to about half where that atom is much the lighter.", "search": "The learned potential PET-MAD relaxed 112 starts, which were made by docking it at random sites. It then tried 64 changes to the lowest. Another learned potential relaxed 144 more starts. DFT relaxed 3 of the proposed structures.", "known_errors": ["Against 9 binding energies of H, O and small molecules on Ru, Rh and Ir, derived from measurements, the mean absolute error was 0.33 eV (29% of the mean size) in rev-vdW-DF2, 0.49 (43%) in r²SCAN+rVV10, 0.33 (29%) in optB88-vdW and 0.29 (25%) in RPBE. In rev-vdW-DF2, all of them were too strong. RPBE's error is mostly that of NH₃ and two alkanes, which it binds too weakly or not at all. In rev-vdW-DF2, 7 differences between them of over 0.2 eV (0.61 on average) were 25% off, and 100% had the right sign. So rev-vdW-DF2 missed our pass mark (0.2 eV and 25%, with differences under 50% off and 85% right in sign). Trends between faces are barely tested. No measured case had a halogen, a precursor or a large ligand, or was on Mo or a compound.", "A random 75 early fragments were searched again, about three times as hard and from another seed. In rev-vdW-DF2 that found a state over 0.1 eV lower (3% of a mean formation energy) in 6 of them, by at most 0.8 eV. The larger ones among them had had about 50 to 65 starts on PET-MAD, where later ones have 112."], "formation_energy_eV": {"reaction": "3 CH4(g) + NH3(g) → CH3C(CH3)N* + 4.5 H2(g)", "rev-vdW-DF2": 1.15, "r²SCAN+rVV10": 1.43, "optB88-vdW": 1.01, "RPBE": 2.49, "range": "1.48 eV, 97% of their mean size (0.42 eV without RPBE)", "signs": "agree"}, "in_rev-vdW-DF2": {"bonded": "C to 1 Al; N to 4 Al", "bonds_to_the_slab_Å": {"C5–Al(s)": [2.07], "N10–Al(s)": [1.94, 2.01, 2.01, 2.4]}, "own_bonds_Å": {"C1–C5": 1.52, "C5–C6": 1.52, "C5–N10": 1.52}, "bader_charge_e": -2.33, "bader_charges_e": {"C1": 0.01, "C5": -0.26, "C6": 0.01, "N10": -1.98}, "work_function_eV": {"clean": 3.87, "with_it": 3.67}, "largest_move_of_a_slab_atom_Å": 0.54, "poses_and_their_eV_above_it_on_the_structures_mesh": [["C to 1 Al; N to 4 Al", 0.0], ["C to 1 Al; N to 3 Al", 0.09], ["N to 2 Al", 0.09]], "structure_Å": "C1 0.00 0.00 2.80; H2 0.42 0.69 3.55; H3 -0.48 -0.85 3.33; H4 0.85 -0.41 2.23; C5 -1.01 0.72 1.92; C6 -2.12 1.26 2.80; H7 -2.90 1.82 2.23; H8 -1.72 1.96 3.55; H9 -2.64 0.44 3.33; N10 -1.54 -0.17 0.82; Al(s) -0.34 1.84 0.31; Al(s) 0.06 -0.92 -0.15; Al(s) -2.95 0.88 -0.15; Al(s) -2.47 -1.73 0.13"}, "run_times": ["a search for a fragment's poses with the learned potential PET-MAD (100 atoms): 636 s on 16 vCPUs (AMD EPYC).", "relaxations with a learned potential, and not DFT (100 atoms): 17 s on one shared H100.", "rev-vdW-DF2 relaxation of a slab, 4 runs (90 to 100 atoms): 31 to 409 s each on 16 vCPUs (AMD EPYC, Intel Xeon).", "rev-vdW-DF2 single point on a slab, with a search for lower electronic states, 4 runs (90 to 100 atoms): 43 to 650 s each on 16 vCPUs (Intel Xeon).", "r²SCAN+rVV10 single point on a slab, with a search for lower electronic states, 2 runs (90 to 100 atoms): 135 to 169 s each on 16 vCPUs (AMD EPYC).", "optB88-vdW single point on a slab, with a search for lower electronic states, 2 runs (90 to 100 atoms): 32 to 101 s each on 16 vCPUs (AMD EPYC, Intel Xeon).", "RPBE single point on a slab, with a search for lower electronic states, 2 runs (90 to 100 atoms): 42 to 93 s each on 16 vCPUs (AMD EPYC, Intel Xeon).", "rev-vdW-DF2 force constants of an adsorbate by finite differences in the DFT code, 2 runs (100 atoms): 417 to 2,239 s each on 16 vCPUs (AMD EPYC, Intel Xeon)."]}